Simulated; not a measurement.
{"formula": "K3Ag3CdBr8", "space_group": "R-3m", "property": "Bader charges", "method": {"name": "r²SCAN+rVV10, with Bader's analysis of the density", "program": "our DFT code", "known_error": "In our tests on over 100 crystals, our DFT code's and VASP's mean charges of an element differed by 0.01 e in the median, and by about 0.3 e at most, in perchlorates, where our DFT code's match a calculation with all the electrons."}, "notes": ["A Bader charge is not an oxidation state: in a salt it's usually smaller, and in an alloy it also counts how the atoms share the space.", "Our own script averages the atoms' charges, and gives any maximum of the density on a bond between two like atoms of a non-metal or metalloid to those atoms.", "The remaining notes are on the crystal's structure and ground state.", "r²SCAN+rVV10 puts Cu's and Ag's filled d levels too high, so such a compound's gap is typically 1 to 2 eV too narrow, and can close."], "structure": {"cell": {"a": 8.391, "c": 22.052}, "sites": [["K", "9d", 0.5, 0, 0.5], ["Ag", "9e", 0.5, 0, 0], ["Cd", "3a", 0, 0, 0], ["Br", "6c", 0, 0, 0.2622], ["Br", "18h", 0.162, 0.838, 0.0695]], "relaxed_in": "r²SCAN+rVV10", "starting_structure": "a calculated one from the Alexandria database"}, "values": {"mean_charges_e": {"K": 0.83, "Ag": 0.54, "Cd": 1.08, "Br": -0.65}, "mean_basin_volumes_Å3": {"K": 21.3, "Ag": 20.6, "Cd": 17.4, "Br": 36.4}}, "ground_state": {"method": "r²SCAN+rVV10", "program": "our DFT code", "energy_above_hull_meV_per_atom": 38, "magnetic_order": "none"}, "notes_on_the_results": {"notes": ["The basins leave out 3% of the cell, where the density is under 0.001 electrons per bohr³.", "The remaining notes are on the crystal's structure and ground state.", "The crystal's relaxation began in space group C2/m with 15 atoms in the primitive cell, and ended within 0.03 Å of the higher symmetry of space group R-3m."]}, "run_times": {"this_property": ["Our DFT code, r²SCAN+rVV10 single point with Bader charges (15 atoms, 100 k-points): 26 s on 16 vCPUs (Intel Xeon)."]}}